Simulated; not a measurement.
{"reaction": "[YH3]2 → 2 YH3", "what": "Splitting the dimer of yttrium trihydride, in the gas", "about": "Each species is calculated as one uncharged molecule in vacuum, in its lowest form found, whatever its form in a real solid, liquid or vapour. Molecules are chosen to fill series, and some have never been made.", "series": ["Splitting the dimer of MH3, in the gas", "Splitting the dimer of YZ3, in the gas"], "method": {"program": "The DFT code, in Gaussian basis sets, with all electrons and scalar relativity (X2C).", "structures": "Shapes, conformers and spins were searched with the learned potential OrbMol-v2. The lowest few of each spin were then relaxed in PBE0-D3(BJ), which also gave the harmonic vibrations. That used x2c-TZVPPall on C and H, and the energies' basis on other atoms.", "energies": "Single points on those structures, each with a search for lower electronic states, in x2c-TZVPPall (quadruple zeta from K on) with added diffuse functions, and with no counterpoise correction. Open shells are unrestricted, and so is a singlet where that lowers it. Each species has the spin that is lowest in ωB97M-V, which is the main method. ωB97M(2) is a double hybrid.", "CCSD(T)": "On restricted Hartree–Fock orbitals, in x2c-TZVPPall, plus MP2's change on going to x2c-QZVPPall with added diffuse functions. Hf to Hg instead have cc-pwCVTZ-PP and cc-pwCVQZ-PP, with core potentials. The valence is correlated, with any shells just under it, and the rest is frozen. It isn't extrapolated to a complete basis.", "thermal_terms": "An ideal gas at 1 bar, of rigid rotors with PBE0-D3(BJ)'s unscaled harmonic vibrations. The entropy of modes under about 100 cm⁻¹ is damped by Grimme's formula. Only one conformer counts, so entropies and free energies of floppy molecules are rough. All the methods share these terms, and the spin–orbit shift.", "charges_and_bond_orders": "Intrinsic charges and spin populations come from the DFT code's own form of intrinsic atomic orbitals, and bond orders are Wiberg–Mayer indices in similar orbitals.", "spin_orbit_coupling": "Its shift is that of self-consistent two-component PBE0, in a triple-zeta basis with spin–orbit core potentials on heavy atoms. A light degenerate radical has its first-order lowering instead, and a free F, Cl or Br atom has its hydride's shift plus that lowering (an atom's from the DFT code's built-in PBE atom)."}, "check_against_measurements": "This reaction counts as unchecked, as the check had too few cases like it. On 20 measured enthalpies of splitting dimers (halides of Li, Na, K, Al, Ga, In, Sn and Fe, and Al2Me6), ωB97M-V is off by a mean of 5 kJ/mol (3.1%), and passes the marks that were set beforehand.", "check_of_the_search": "Of 139 random reactions that were searched again, with 2.5 times the effort and other random starts, 0 of 263 species and 2 of 32 saddles came out over 4 kJ/mol lower. The largest fall in a barrier was 41 kJ/mol (13%). The reaction enthalpies moved by a mean of 0.1 kJ/mol (0.04%). That leaves out 1 whose repeat hadn't ended.", "products_less_reactants": {"enthalpy_at_298_K_kJ_per_mol": {"ωB97M-V": 271.0, "PBE0-D3(BJ)": 293.8, "r²SCAN-D4": 299.6, "ωB97M(2)": 282.4, "CCSD(T)": 284.7}, "agreement": "The 5 values agree on its sign. They span 29 kJ/mol, or 11% of ωB97M-V's.", "its_parts_kJ_per_mol": {"ωB97M-V electronic energy": 287.0, "spin–orbit shift": -0.1, "PBE0-D3(BJ) zero-point energy": -24.5, "heating to 298 K": 8.7}, "PBE0-D3(BJ)_entropy_at_298_K_J_per_mol_K": 192, "ωB97M-V_Gibbs_energy_at_1_bar_kJ_per_mol": {"298 K": 214, "500 K": 175, "700 K": 136}, "D3(BJ)_dispersion's_part_of_PBE0's_value_kJ_per_mol": 7.2}, "ceilings_on_the_rate": {"method": "A rough ceiling, as no path was searched: the equilibrium constant, times the rate at which the two products would rejoin if every collision of hard spheres 5 Å across did so, and at most kT/h. A barrier to rejoining, a change of spin or the need to line up makes the real rate lower, perhaps by powers of ten. It's the forward rate alone, in the high-pressure limit, so a small molecule at a reactor's pressure can be far slower, and a surface far faster. The rates aren't checked against measurements, and an error of 10 kJ/mol changes one 8-fold at 300 °C. The methods share their entropies, whose error can be tenfold too, and isn't in the spread.", "200 °C": {"log10_of_the_rate_per_s": {"ωB97M-V": -10.4, "PBE0-D3(BJ)": -12.9, "r²SCAN-D4": -13.5, "ωB97M(2)": -11.6, "CCSD(T)": -11.9}, "spread_across_methods_in_powers_of_ten": 3.2, "in_ωB97M-V": {"set_by": "the products' parting", "ΔH_kJ_per_mol": 272, "log10_of_the_prefactor_of_exp(−ΔH/RT)_per_s": 19.7}}, "300 °C": {"log10_of_the_rate_per_s": {"ωB97M-V": -5.2, "PBE0-D3(BJ)": -7.3, "r²SCAN-D4": -7.8, "ωB97M(2)": -6.2, "CCSD(T)": -6.4}, "spread_across_methods_in_powers_of_ten": 2.6, "in_ωB97M-V": {"set_by": "the products' parting", "ΔH_kJ_per_mol": 272, "log10_of_the_prefactor_of_exp(−ΔH/RT)_per_s": 19.6}}, "400 °C": {"log10_of_the_rate_per_s": {"ωB97M-V": -1.6, "PBE0-D3(BJ)": -3.3, "r²SCAN-D4": -3.8, "ωB97M(2)": -2.4, "CCSD(T)": -2.6}, "spread_across_methods_in_powers_of_ten": 2.2, "in_ωB97M-V": {"set_by": "the products' parting", "ΔH_kJ_per_mol": 271, "log10_of_the_prefactor_of_exp(−ΔH/RT)_per_s": 19.5}}}, "species": [{"species": "[YH3]2", "name": "yttrium trihydride dimer", "formula": "H6Y2", "spin": "singlet", "starts_relaxed": {"by the learned potential": 56, "by DFT, until clearly higher": 6}, "in_PBE0-D3(BJ)": {"bonds_to_the_centre": [{"ligand": "H", "count": 4, "binds": "bridging", "distances_Å": {"Y–H": [2.127, 2.128]}, "sum_of_those_bonds'_orders": 0.88, "ligand's_intrinsic_charge_e": -0.3}, {"ligand": "H", "count": 2, "distances_Å": {"Y–H": 1.994}, "bond_order": 0.78, "relaxed_force_constant_N_per_m": 119, "ligand's_intrinsic_charge_e": -0.38}], "angles_degrees": {"H–Y–H": [65, 100, 130]}, "distance_between_the_centres_Å": 2.747, "bond_order_between_the_centres": 0.52, "centre's_charge_e": {"intrinsic": 0.98, "Bader": 1.92}, "dipole_moment_D": 0.0, "highest_filled_level_eV": -7.02, "orbital_gap_eV": 5.33, "zero_point_energy_kJ_per_mol": 93.0, "entropy_at_298_K_J_per_mol_K": 295, "strongest_harmonic_infrared_bands_[cm⁻¹,km/mol]": [[354, 500], [716, 206], [1153, 1440], [1197, 1404], [1413, 1598]], "atoms_Å": "Y 0.000 0.000 0.000; H -0.956 -1.592 1.036; H 0.265 -1.918 -0.882; H -0.758 1.677 -0.769; Y 1.047 -2.308 1.058; H 2.003 -0.717 0.022; H 0.781 -0.391 1.940; H 1.806 -3.985 1.826"}}, {"species": "YH3", "name": "yttrium trihydride", "formula": "H3Y", "spin": "singlet", "starts_relaxed": {"by the learned potential": 16, "by DFT, until clearly higher": 3}, "in_PBE0-D3(BJ)": {"bonds_to_the_centre": [{"ligand": "H", "count": 3, "distances_Å": {"Y–H": 1.976}, "bond_order": 0.82, "relaxed_force_constant_N_per_m": 123, "ligand's_intrinsic_charge_e": -0.42}], "angles_degrees": {"H–Y–H": [117]}, "centre's_charge_e": {"intrinsic": 1.27, "Bader": 2.02}, "dipole_moment_D": 2.59, "highest_filled_level_eV": -7.07, "orbital_gap_eV": 4.99, "zero_point_energy_kJ_per_mol": 34.2, "entropy_at_298_K_J_per_mol_K": 244, "strongest_harmonic_infrared_bands_[cm⁻¹,km/mol]": [[182, 793], [568, 240], [1444, 1676], [1517, 18]], "atoms_Å": "Y 0.000 0.000 0.000; H -1.207 -0.602 -1.443; H 1.940 -0.274 -0.264; H -0.555 1.581 1.047"}}], "notes_on_the_results": {"remarks": ["The dimer is bridged by 4 H."]}, "run_times": ["search over shapes, conformers and spins, with the learned potential OrbMol-v2, 2 runs (4 to 8 atoms): 16 to 57 s each on 4 vCPUs (AMD EPYC).", "PBE0-D3(BJ) relaxations and vibrations, in the DFT code, 2 runs (4 to 8 atoms): 71 to 329 s each on 4 vCPUs (AMD EPYC).", "single points in four functionals, with PBE0's charges and bond orders, in the DFT code, 2 runs (4 to 8 atoms): 43 to 114 s each on 4 vCPUs (AMD EPYC).", "PBE0 single points without and with spin–orbit coupling, in the DFT code, 2 runs (4 to 8 atoms): 5 to 10 s each on 4 vCPUs (AMD EPYC).", "CCSD(T) in a triple-zeta basis, and MP2 in a quadruple-zeta one, in the DFT code (8 atoms): 44 s on 8 vCPUs (AMD EPYC).", "CCSD(T) in a triple-zeta basis, and MP2 in a quadruple-zeta one, in the DFT code (4 atoms): 10 s on 4 vCPUs (AMD EPYC)."]}